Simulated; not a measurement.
{"formula": "SrLaMgTaO6", "space_group": "Pc", "property": "point defect", "of": {"defect": "N on O's site", "site": ["O", "2a", 0.5013, 0.0345, 0.7092]}, "method": {"name": "HSE06 supercell at one k-point, with the atoms held where r²SCAN left them after a search in PBEsol, and corrected for its size", "program": "VASP 6.6.1, with our DFT code for the band gap and the permittivities, and pydefect 0.10.1 for the correction"}, "notes": ["In such a compound of Ta, HSE06's gap may be too wide as well as too narrow, and the levels' depths err with it.", "The remaining notes are on the crystal's structure and ground state.", "In a wide-gap oxide of Ti, V, Nb, Ta, Mo or W, the gap in r²SCAN is typically 0 to 15% below the measured edge of absorption, by our tests."], "caution": "Some of these results are doubtful; see the notes after them.", "values": {"host_band_gap_eV": 5.8, "stable_charges": [3, 2, 0, -1], "further_charges_may_be_stable": true, "transition_levels": [{"charges": "+3/+2", "above_valence_band_eV": 1.26, "below_conduction_band_eV": 4.54}, {"charges": "+2/0", "above_valence_band_eV": 1.82, "below_conduction_band_eV": 3.98}, {"charges": "0/-1", "above_valence_band_eV": 2.02, "below_conduction_band_eV": 3.78}]}, "structure": {"cell": {"a": 5.629, "b": 5.666, "c": 9.751, "beta": 125.24}, "sites": [["Sr", "2a", 0, 0.2248, 0], ["La", "2a", 0.4856, 0.2854, 0.4982], ["Mg", "2a", 0.2448, 0.248, 0.7501], ["Ta", "2a", 0.7448, 0.247, 0.2497], ["O", "2a", 0.0004, 0.4804, 0.7882], ["O", "2a", 0.068, 0.0427, 0.2914], ["O", "2a", 0.4407, 0.4652, 0.2169], ["O", "2a", 0.5013, 0.0345, 0.7092], ["O", "2a", 0.5651, 0.2691, 0.0067], ["O", "2a", 0.9074, 0.2355, 0.4943]], "relaxed_in": "r²SCAN", "starting_structure": "a calculated one from the Materials Project"}, "ground_state": {"method": "r²SCAN", "program": "our DFT code", "energy_above_hull_meV_per_atom": 0, "magnetic_order": "none"}, "notes_on_the_results": {"notes": ["Charges from +3 to −1 were calculated, in a supercell of 80 atoms whose images lie 11.3 Å apart. There, at one mean-value k-point, away from Γ, VASP relaxed 20 defect structures with PBEsol, and then, with r²SCAN, the best at each charge that the defect held. A relaxation stops, often at its first step in the second functional, once it is predicted to gain under 4 meV more in the first or 8 meV in the second, and that gain is counted. One that runs out of steps may have up to 50 meV left. The size correction (after Kumagai and Oba) uses a static permittivity of 23 to 25 by axis. Of three sites it is on the one that is lowest at a charge of −1, by 0.02 and 0.05 eV in PBEsol. Its other charges were started only there, and on another site its levels may differ. Of the six sites that O has, only three were calculated.", "VASP then ran HSE06 on five of the defect's structures and on the perfect cell, with the atoms held. Those are the states that were stable in r²SCAN or might become so, and the hybrid hasn't tested any other charge. The valence-band top is the perfect cell's highest level, moved by r²SCAN's step from its k-point to the true top, and the gap of 5.8 eV is HSE06's by our DFT code. These values leave out spin–orbit coupling, which narrows the ground state's gap by 0.04 eV.", "As the Fermi level rises through the gap, the defect's charge goes from +3 to +2, then 0, then −1. (+3/+2) lies 1.26 eV above the valence-band top and 4.54 eV below the conduction-band bottom. (+2/0) lies 1.82 eV above the valence-band top and 3.98 eV below the conduction-band bottom. It takes more than one electron at once (negative U), and there the charge +1 lies 0.25 eV higher. (0/−1) lies 2.02 eV above the valence-band top and 3.78 eV below the conduction-band bottom.", "Counting from the valence-band top, the study from r²SCAN's energies, in the same gap, has (+3/+2) at 1.08 eV; (+2/0) at 1.71 eV; (0/−1) at 2.09 eV.", "At a charge of −1, it has 1 Ta at 1.90 Å, 1 Mg at 2.09 Å and 1 La at 2.43 Å, where O had 1 Ta at 1.99 Å, 1 Mg at 2.09 Å and 1 La at 2.46 Å. At a charge of 0, with one unpaired electron and 71% of the atoms' spin on one N, it has 1 Ta at 2.05 Å, 1 Mg at 2.13 Å and 1 La at 2.53 Å, where O had 1 Ta at 1.99 Å, 1 Mg at 2.09 Å and 1 La at 2.46 Å. At a charge of +2, with one unpaired electron and 60% of the atoms' spin on one N, it has 1 O at 1.38 Å, 1 Ta at 2.05 Å and 1 La at 2.47 Å, where O had 1 Ta at 1.99 Å, 1 Mg at 2.09 Å and 1 La at 2.46 Å (of which 1 Mg is now 3.27 Å away), and lies 1.2 Å off the site. At a charge of +3, it has 2 O at 1.43 to 1.50 Å, 1 Ta at 2.02 Å and 1 La at 2.48 Å, where O had 1 Ta at 1.99 Å, 1 Mg at 2.09 Å and 1 La at 2.46 Å (of which 1 Mg is now 3.78 Å away), and lies 1.6 Å off the site.", "Much of the conduction-band bottom lies on La, whose 4f levels r²SCAN misplaces, so the defect's levels are less sure than usual.", "No charge more positive than +3 was calculated, though it may reach one, so a level may be missing. Only the nearest neighbours are listed, so longer bonds may be left out."], "on_the_method": {"known_error": "Only two deep acceptors' levels were checked, which were 0.06 and 0.13 eV deeper than measured."}}, "run_times": {"this_property": ["Our DFT code, r²SCAN single point (20 atoms, 36 k-points): 13 s on 4 vCPUs (Intel Xeon).", "Our DFT code, HSE06 single point with band energies (20 atoms, 24 k-points, bands at 2 k-points): 91 s on 16 vCPUs (AMD EPYC).", "Our DFT code, r²SCAN single point with band energies (20 atoms, 80 k-points, bands at 4 k-points): 25 s on 4 vCPUs (Intel Xeon).", "Our DFT code, r²SCAN DFPT Γ-point phonons, permittivity and Born charges with their ground state (20 atoms, 36 k-points, further k-points of its own for the field's response): 65 s on 16 vCPUs (AMD EPYC).", "pydefect, finite-size charge corrections, 26 runs: 2 to 4 s each on 4 vCPUs, summing to 60 s.", "Its runs, timed or not, include those on the perfect crystal, and the semilocal search for the defect's structures."]}}